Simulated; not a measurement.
{"material": "amorphous SiO₂/largely crystalline HfO₂ with an oxide layer of Ti, at 3.6×10¹⁴ cations/cm²", "family": "thinner and thicker dipole layers between amorphous silica and largely crystalline hafnia", "design": {"dopant": "Ti", "codopant": null, "share": 50, "cations": 4}, "added_cations_1e14_per_cm2": {"Ti": 3.63}, "method": "Learned potentials made this structure. NEP89 quenched the two films, and PET-MAD relaxed them, and then, with every mass set to 25 u, melted the middle of the stack at 5000 K, held it at 3200 K for 4.5 ps, cooled it to 1400 K in 9 ps and then to 100 K, and relaxed it. r²SCAN at 500 eV (PAW, Γ point, dipole correction) then relaxed it for up to 12 steps, towards 0.12 eV/Å. Atoms tagged 0 stayed where the potentials put them, and those tagged 2 moved as one body. The undoped stacks' and crystalline oxides' values were calculated beforehand in the DFT code, with the same PAW files. A threshold shift is the vacuum step of a blank, which is the same stack with a layer of HfO₂, less this stack's. The blank's layer has as many cations as this one. What HSE06 adds to the blank is taken from a blank with eight. No cell was tested for whether bonds still join the silica to the hafnia.", "check_against_measurements": "At this dose the method failed its check. With La, Al and Y, mean shifts from the blank were 0.165 V off, where predicting no shift gives 0.166, though the three came out in the measured order. From the stack with no layer, which wasn't the check's zero, they were 0.05 V off. The measured values were interpolated or scaled from other doses, and the other elements and quantities are unchecked at this one. Measured with Ti alone, in other stacks: about +0.25 V for 1 nm of its oxide (Maeng et al., Applied Physics Letters 96, 082905, 2010).", "limits": "There is no silicon channel, gate metal or fixed charge, and the layer was put at the interface by hand. The potentials have no explicit long-range electrostatics. PET-MAD's energies favour large dipoles more than r²SCAN's do, so it probably exaggerates differences between layers. The slab's free faces can set its gap. The melt's height is fixed by an assumed volume for each oxide, which the added thickness mostly repeats.", "note": "This is one small glass. Its step scatters from glass to glass by 0.6 to 1.2 V, depending on the layer, so only the mean of many is a prediction. A state's shares are as the DFT code divides it among the atoms, and another division would give other shares.", "zero_of_the_shifts": "The blank only adds HfO₂ to HfO₂, which should shift nothing, yet its vacuum step lies 0.21 ± 0.05 V from that of the stack with no layer, for an unknown cause. So the zero of these shifts is unsure by about that much, and those from the blank were mostly more negative than the measured ones. This layer's mean shift is negative from the blank and positive from the stack with no layer, so the calculation doesn't show which way it moves a threshold.", "threshold_shift_of_all_cells_V": {"mean": -0.083, "standard_error": 0.065, "cells": 126, "mean_from_the_stack_with_no_layer": 0.122}, "r2SCAN": {"vacuum_step_hafnia_less_silica_eV": -0.78, "slab_gap_eV": 2.549, "highest_filled_state_shares": {"O": 0.95, "Si": 0.0, "Hf": 0.04, "Ti": 0.0}, "lowest_empty_state_shares": {"O": 0.18, "Si": 0.01, "Hf": 0.02, "Ti": 0.8}, "threshold_shift_V": -1.102, "largest_force_left_eV_per_angstrom": 0.097, "dopants": {"Ti": {"effective_coordination_number": 3.8, "oxygen_bond_angstrom": 1.83, "share_of_its_oxygens_on_Si": 0.47, "share_of_its_oxygens_on_Hf": 0.67}}, "Si_O_Si_bridges": 42, "oxygens_on_one_Si": 12, "O_O_bonds": 0}, "structure_from_the_learned_potentials": {"cell_angstrom": [10.5, 10.5, 28.0], "elements": "O O Si O O O O Si O O O Si O O O Si O Si Si O O O O O O O Si O Si Si O O O Si O O Si O Si O Si O O O O Si O O Si O Si O O O O Si O O Si O O Si Si O O Si Si O Si Si O O O Hf O Hf O Hf Hf Hf Hf Hf O O O O O Hf O O O O O O O Hf O Hf O Hf O Hf O O Hf O Hf O Hf O O O Hf O O O O Hf O O O O O Hf O Hf Hf O O O Hf O Hf O O O O Hf O Hf O O O O Ti O O O O Ti Ti Ti O O O O", "tags": "011101100111100111110100110110010101000001100110000011000111101100001101111222121222221211121211222122211122121111222122121211211211111122222121111111111111", "positions_angstrom": [[8.967, 6.445, 8.387], [10.097, 10.176, 13.52], [1.844, 2.56, 11.769], [5.019, 6.801, 9.897], [9.405, 0.626, 8.273], [8.029, 8.703, 12.655], [9.333, 4.98, 10.588], [9.169, 3.607, 6.518], [5.308, 5.463, 5.56], [5.653, 3.106, 13.257], [6.405, 2.148, 15.823], [7.302, 7.46, 11.959], [3.045, 7.232, 11.499], [7.286, 8.563, 8.151], [1.901, 3.538, 7.8], [0.203, 10.409, 12.02], [9.555, 0.504, 11.029], [2.018, 4.318, 9.181], [8.818, 0.056, 9.666], [2.872, 9.449, 9.916], [4.008, 9.13, 7.64], [3.596, 4.716, 9.355], [6.119, 5.39, 7.992], [0.86, 5.498, 9.061], [5.46, 0.086, 11.718], [7.242, 0.497, 9.812], [3.455, 10.267, 8.636], [7.62, 7.359, 10.398], [2.464, 8.769, 11.323], [6.698, 5.622, 6.44], [3.082, 10.198, 5.478], [0.87, 8.984, 11.535], [2.336, 0.606, 7.812], [5.713, 7.319, 15.044], [7.866, 4.524, 6.093], [1.379, 1.03, 11.875], [9.377, 0.523, 6.646], [7.292, 7.122, 6.085], [1.704, 3.716, 6.198], [3.676, 7.601, 5.344], [1.979, 0.696, 6.217], [3.126, 9.523, 12.594], [7.184, 8.066, 14.955], [3.804, 6.419, 7.524], [4.608, 0.813, 9.158], [4.857, 3.386, 11.888], [8.516, 3.451, 12.608], [8.884, 2.026, 6.194], [8.414, 7.812, 9.062], [9.402, 3.874, 8.104], [4.685, 5.792, 8.715], [0.396, 0.261, 6.069], [1.565, 3.3, 10.353], [3.416, 2.688, 12.039], [2.661, 4.949, 5.635], [9.754, 5.168, 9.008], [0.123, 4.007, 5.836], [0.981, 3.324, 12.896], [0.886, 4.599, 13.843], [4.701, 5.014, 11.772], [5.649, 7.556, 12.24], [7.172, 8.71, 6.517], [8.922, 4.93, 12.151], [5.685, 2.572, 10.724], [8.358, 9.813, 6.148], [4.127, 9.036, 6.023], [3.829, 6.07, 5.942], [2.122, 2.226, 5.641], [4.549, 6.593, 11.432], [5.753, 0.952, 10.364], [5.762, 9.239, 5.851], [9.362, 9.001, 9.525], [7.75, 5.998, 12.536], [7.369, 3.348, 17.276], [0.563, 6.926, 18.533], [3.887, 9.452, 21.121], [0.386, 5.571, 22.601], [2.134, 1.615, 22.224], [2.341, 5.898, 18.49], [7.383, 4.208, 21.131], [5.594, 5.719, 18.542], [2.136, 6.868, 22.229], [9.125, 5.618, 20.649], [7.387, 8.016, 22.656], [9.123, 0.367, 20.638], [0.385, 8.014, 22.651], [4.196, 1.371, 17.541], [0.385, 4.205, 21.126], [7.493, 9.656, 18.889], [2.143, 4.5, 17.024], [7.288, 4.423, 19.012], [5.638, 8.338, 20.84], [3.517, 3.095, 15.252], [2.134, 5.617, 20.645], [0.341, 4.37, 19.015], [3.62, 5.069, 15.521], [7.382, 2.763, 22.653], [7.384, 9.454, 21.121], [9.132, 3.092, 20.837], [9.347, 6.046, 18.626], [9.134, 8.338, 20.837], [0.384, 9.453, 21.122], [7.379, 0.321, 22.595], [0.156, 4.22, 15.273], [7.445, 8.349, 17.129], [0.235, 10.007, 18.902], [9.131, 1.617, 22.223], [5.633, 3.091, 20.839], [2.088, 0.175, 18.42], [5.636, 5.62, 20.647], [2.352, 9.494, 16.904], [4.02, 7.147, 18.77], [7.335, 2.609, 13.982], [5.746, 7.092, 16.719], [3.886, 0.318, 22.594], [2.136, 3.088, 20.834], [0.385, 2.761, 22.646], [9.023, 0.438, 18.222], [5.632, 0.368, 20.635], [3.885, 8.012, 22.651], [5.73, 9.574, 17.051], [2.135, 8.338, 20.837], [7.511, 6.984, 18.622], [5.636, 6.867, 22.234], [7.173, 1.687, 18.456], [3.956, 8.431, 17.158], [5.633, 1.614, 22.224], [8.694, 9.847, 16.458], [3.915, 4.606, 19.083], [0.377, 0.32, 22.594], [5.648, 0.393, 18.552], [10.077, 5.486, 13.275], [0.47, 3.406, 17.256], [9.243, 2.135, 17.144], [7.565, 0.593, 13.933], [1.366, 1.767, 17.648], [7.382, 5.571, 22.611], [9.134, 6.868, 22.233], [3.882, 2.76, 22.653], [3.885, 4.204, 21.128], [2.132, 0.365, 20.641], [8.998, 6.926, 16.415], [3.885, 5.57, 22.603], [9.128, 4.625, 17.172], [9.115, 5.42, 15.434], [2.254, 5.354, 14.072], [3.913, 9.732, 19.014], [4.41, 0.616, 14.442], [7.759, 4.276, 15.166], [4.569, 1.827, 15.797], [4.706, 9.829, 13.292], [8.475, 9.642, 14.224], [3.042, 6.712, 16.563], [5.585, 4.425, 17.0], [5.18, 5.918, 14.509], [4.633, 8.498, 14.764]]}, "structure_after_r2SCAN": {"cell_angstrom": [10.5, 10.5, 28.0], "elements": "O O Si O O O O Si O O O Si O O O Si O Si Si O O O O O O O Si O Si Si O O O Si O O Si O Si O Si O O O O Si O O Si O Si O O O O Si O O Si O O Si Si O O Si Si O Si Si O O O Hf O Hf O Hf Hf Hf Hf Hf O O O O O Hf O O O O O O O Hf O Hf O Hf O Hf O O Hf O Hf O Hf O O O Hf O O O O Hf O O O O O Hf O Hf Hf O O O Hf O Hf O O O O Hf O Hf O O O O Ti O O O O Ti Ti Ti O O O O", "tags": "011101100111100111110100110110010101000001100110000011000111101100001101111222121222221211121211222122211122121111222122121211211211111122222121111111111111", "positions_angstrom": [[8.967, 6.445, 8.387], [10.21, 10.317, 13.494], [1.952, 2.627, 11.769], [5.024, 6.854, 9.85], [9.405, 0.626, 8.273], [8.146, 8.837, 12.558], [9.344, 5.025, 10.573], [9.169, 3.607, 6.518], [5.308, 5.463, 5.56], [5.811, 3.19, 13.146], [6.569, 2.376, 15.79], [7.406, 7.552, 11.956], [3.142, 7.308, 11.537], [7.286, 8.563, 8.151], [1.901, 3.538, 7.8], [0.293, 10.484, 11.986], [9.633, 0.542, 10.989], [2.022, 4.332, 9.176], [8.842, 0.063, 9.67], [2.907, 9.472, 9.932], [4.008, 9.13, 7.64], [3.599, 4.728, 9.356], [6.119, 5.39, 7.992], [0.86, 5.498, 9.061], [5.508, 0.208, 11.699], [7.271, 0.514, 9.796], [3.455, 10.267, 8.636], [7.641, 7.343, 10.393], [2.543, 8.833, 11.369], [6.698, 5.622, 6.44], [3.082, 10.198, 5.478], [0.944, 9.04, 11.558], [2.336, 0.606, 7.812], [5.883, 7.556, 15.01], [7.866, 4.524, 6.093], [1.463, 1.107, 11.854], [9.377, 0.523, 6.646], [7.292, 7.122, 6.085], [1.704, 3.716, 6.198], [3.676, 7.601, 5.344], [1.979, 0.696, 6.217], [3.194, 9.623, 12.622], [7.313, 8.36, 14.874], [3.804, 6.419, 7.524], [4.608, 0.813, 9.158], [4.97, 3.459, 11.802], [8.698, 3.562, 12.618], [8.884, 2.026, 6.194], [8.414, 7.812, 9.062], [9.402, 3.874, 8.104], [4.685, 5.792, 8.715], [0.396, 0.261, 6.069], [1.58, 3.343, 10.368], [3.537, 2.745, 11.956], [2.661, 4.949, 5.635], [9.754, 5.168, 9.008], [0.123, 4.007, 5.836], [1.196, 3.416, 12.95], [1.087, 4.775, 13.771], [4.815, 5.089, 11.722], [5.756, 7.628, 12.195], [7.172, 8.71, 6.517], [9.053, 5.046, 12.151], [5.759, 2.646, 10.611], [8.358, 9.813, 6.148], [4.127, 9.036, 6.023], [3.829, 6.07, 5.942], [2.122, 2.226, 5.641], [4.643, 6.674, 11.411], [5.788, 1.014, 10.312], [5.762, 9.239, 5.851], [9.364, 9.0, 9.533], [7.923, 6.135, 12.599], [7.578, 3.645, 17.207], [0.768, 7.246, 18.418], [4.126, 9.801, 21.036], [0.624, 5.92, 22.516], [2.373, 1.965, 22.14], [2.551, 6.217, 18.409], [7.621, 4.557, 21.046], [5.801, 6.022, 18.459], [2.374, 7.217, 22.144], [9.364, 5.968, 20.565], [7.626, 8.365, 22.571], [9.362, 0.717, 20.553], [0.624, 8.363, 22.567], [4.409, 1.701, 17.52], [0.623, 4.554, 21.042], [7.712, 9.973, 18.801], [2.352, 4.814, 16.941], [7.534, 4.755, 18.92], [5.876, 8.687, 20.756], [3.736, 3.364, 15.174], [2.373, 5.966, 20.561], [0.566, 4.692, 18.931], [3.782, 5.337, 15.451], [7.621, 3.112, 22.569], [7.623, 9.803, 21.036], [9.37, 3.441, 20.753], [9.568, 6.35, 18.548], [9.373, 8.687, 20.752], [0.622, 9.802, 21.038], [7.618, 0.67, 22.511], [0.365, 4.478, 15.214], [7.643, 8.658, 17.057], [0.478, 10.36, 18.811], [9.369, 1.967, 22.139], [5.872, 3.441, 20.755], [2.335, 0.52, 18.338], [5.875, 5.969, 20.563], [2.59, 9.854, 16.81], [4.22, 7.467, 18.689], [7.469, 2.762, 13.953], [5.964, 7.372, 16.671], [4.125, 0.667, 22.509], [2.375, 3.438, 20.75], [0.624, 3.11, 22.562], [9.252, 0.733, 18.126], [5.871, 0.718, 20.551], [4.124, 8.362, 22.567], [5.937, 9.882, 16.959], [2.374, 8.688, 20.752], [7.767, 7.317, 18.535], [5.875, 7.216, 22.149], [7.408, 1.99, 18.381], [4.155, 8.747, 17.073], [5.871, 1.963, 22.139], [8.893, 10.12, 16.364], [4.138, 4.926, 18.99], [0.615, 0.67, 22.509], [5.882, 0.699, 18.474], [10.289, 5.624, 13.145], [0.687, 3.71, 17.186], [9.478, 2.43, 17.076], [7.657, 0.75, 13.857], [1.648, 2.111, 17.548], [7.62, 5.92, 22.527], [9.372, 7.218, 22.148], [4.12, 3.11, 22.569], [4.124, 4.554, 21.043], [2.371, 0.715, 20.556], [9.155, 7.2, 16.217], [4.123, 5.92, 22.518], [9.338, 4.929, 17.09], [9.293, 5.651, 15.341], [2.437, 5.574, 13.976], [4.149, 10.049, 18.928], [4.512, 0.838, 14.408], [7.969, 4.443, 15.111], [4.731, 2.071, 15.752], [4.775, 10.03, 13.284], [8.58, 9.804, 14.152], [3.269, 7.008, 16.479], [5.813, 4.713, 16.938], [5.387, 6.151, 14.466], [4.778, 8.719, 14.754]]}, "run_times": ["melt and quench of 2 cells with the learned potential PET-MAD, 64 runs (156 atoms): 2,020 to 5,730 s each on 4 vCPUs (AMD EPYC, Intel Xeon).", "r²SCAN relaxation, 128 runs (156 atoms): 102 to 724 s each on 16 vCPUs (AMD EPYC, Intel Xeon).", "HSE06 single point, 4 runs (156 atoms): 364 to 575 s each on 16 vCPUs (AMD EPYC)."]}